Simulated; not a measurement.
{"property": "XPS core-level shifts at a defect", "host": "α-Al₂O₃", "formula": "Al2O3", "space_group": "R-3c", "defect": "C on a site of Al next to Hf on a site of Al", "symbol": "C_Al–Hf_Al(+2)", "charge": 2, "series": ["Core-level shifts of C in α-Al₂O₃", "Core-level shifts of Hf in α-Al₂O₃", "Core-level shifts of the host's atoms around a guest on a site of Al next to Hf on a site of Al in α-Al₂O₃"], "method": "Every value is calculated by DFT, and not measured, in the plane-wave PAW program VASP 6.6.1. The cell has 190 sites, on a lattice from r²SCAN in our DFT code, with one mean-value k-point, a cutoff of 410 eV and the PAW files Al_GW, C, Hf_sv_GW and O. The start is the lowest state of this charge in an earlier search of many sites, shapes and spins, in r²SCAN and HSE06. Its relaxation is in the meta-GGA r²SCAN, as a closed shell. That state's bonds, charges and core levels are used to choose at most three atoms, within 5.5 Å of the defect. On that structure, r²SCAN, the screened hybrid HSE06 and the GGA PBEsol give each one's binding energy as the difference of two total energies (ΔSCF), without and with a whole core hole. Its electron leaves the cell, the valence electrons relax, and the atoms and the other core electrons are held. The hole has no spin, and there is no spin–orbit coupling. Such an energy holds a constant of the PAW file, so only its shift is given, from a reference in the same supercell. Our own code aligns each cell with the perfect one by its far atoms' core levels, and takes out the potential of a charged defect's images, as Kumagai and Oba's point charges (Phys. Rev. B 89, 195205) in the crystal's calculated static permittivity. Bader charges are from critic2, with the smooth valence density summed in the whole density's basins, so they can differ from all-electron ones. The warm-ups start from neutral atoms' density, which in a charged cell draws a harmless warning from VASP's mixer (BRMIX).", "definitions": "A positive shift is to a higher binding energy. It's that between two peaks of one sample, with one Fermi level, in the limit of few defects. A defect that moves the Fermi level also moves all the peaks together, which isn't counted. A charged defect's own potential is counted, with no screening by free carriers or by a nearby defect of the other sign. The initial-state part is from the Kohn–Sham core level in the ground state, and the screening part is the rest, which is negative where the electrons screen the hole better than at the reference. The final state is the one that an SCF with a closed shell reached, and there are no satellites, widths or intensities. Few atoms lie beside a dilute defect, so a shift doesn't show that its peak could be seen. A small v is a vacancy.", "lab_check": "This method missed its lab check, whose mark was a mean miss of 25%. On 36 shifts of a host's atom with one or two known bonds changed, r²SCAN's mean miss was 0.63 eV, or 56% of the measured shifts' mean size (59% in HSE06 and 52% in PBEsol). Of the 34 that were measured at 0.3 eV or more, it gave 33 the right sign and 1 almost no shift, but it gave the smaller shift of Si–H in silicon the wrong sign. All are lines of O, C, Si, Ge or As, so no metal's line was checked, and none was measured at a lone defect in a bulk crystal. They are of the same bond at a surface, at an interface or in a film, where its strain, screening and charge differ. Our shift was too large in 13 of the 14 where our defect was charged (mostly O–H), and too small in 15 of the 22 where it was neutral. On 6 shifts between two forms of a guest, mostly in heavily doped or implanted samples, r²SCAN's mean miss was 2.55 eV (89%), with every sign right. Most of that miss is from two shifts in SiO₂ between forms of opposite charge, which it made about 2.5 times too large.", "known_error": "In our tests in r²SCAN, a cell about twice as large moved 35 shifts at 16 charged defects by a mean 0.02 eV (1.5% of their mean size) and at most 0.08, and 12 shifts at 6 neutral ones by a mean 0.04 eV (6%) and at most 0.15, at a deep defect in silicon. A cutoff of 600 eV with harder PAW files for the light elements moved 20 shifts by a mean 0.01 eV (0.7%). Like atoms' core levels in the perfect cells differ by up to 0.04 eV, and mostly by under 0.01, so a shift of under 0.1 eV means little. Searching 61 defects again, with three times the random moves, found a lower state at 7 of their 183 stable charges (4%).", "notes": ["In our tests on a few gas molecules, this PAW file for Hf, with its frozen core, made Hf 4f shifts from the HfO₂ molecule's line about 0.3 eV (19%) larger than all-electron ΔSCF's in PySCF."], "lines": [{"line": "C 1s", "atom": "C1", "which": "the defect's own C", "neighbours_in_r²SCAN": "3 O at 1.30 Å", "Bader_charge_in_r²SCAN_e": 2.3, "against": "the line of C_Al(+1) in the same crystal", "note": "With the hole the far atoms feel only part of the charge that they do of a hole in the perfect crystal (72% in PBEsol). So some charge may have fallen towards that hole, or another final state may lie close by, and this shift is less sure. With the hole in the reference the lowest empty level lies only 0.16 eV in r²SCAN and 0.14 eV in PBEsol above the highest filled one, at this k-point. So some charge may have fallen towards that hole, or another final state may lie close by, and this shift is less sure.", "shift_eV": {"r²SCAN": 0.31, "HSE06": 0.28, "PBEsol": 0.32}, "agreement_between_methods": "The three methods agree on the sign. They span 0.04 eV, or 13% of their mean size.", "parts_in_r²SCAN_eV": {"initial_state": 0.26, "screening": 0.05}, "alignment_and_images_included_in_r²SCAN_eV": 0.39, "reference_sites_in_r²SCAN": [{"neighbours": "3 O at 1.30 Å", "Bader_charge_e": 2.31}]}, {"line": "Hf 4f", "atom": "Hf2", "which": "the defect's own Hf", "neighbours_in_r²SCAN": "6 O at 2.02 to 2.06 Å", "Bader_charge_in_r²SCAN_e": 2.62, "against": "the line of Hf_Al(+1) in the same crystal", "shift_eV": {"r²SCAN": -0.44, "HSE06": -0.44, "PBEsol": -0.42}, "agreement_between_methods": "The three methods agree on the sign. They span 0.02 eV, or 5% of their mean size.", "parts_in_r²SCAN_eV": {"initial_state": -0.48, "screening": 0.04}, "alignment_and_images_included_in_r²SCAN_eV": 0.25, "reference_sites_in_r²SCAN": [{"neighbours": "6 O at 1.97 to 2.12 Å", "Bader_charge_e": 2.6}]}, {"line": "O 1s", "atom": "O3", "which": "the O whose bonds the defect changes most, or one of several such, which is on or near a site of its own, 1.3 Å from the nearest part of the defect", "neighbours_in_r²SCAN": "1 C at 1.30 Å and 1 Al at 2.01 Å", "Bader_charge_in_r²SCAN_e": -1.37, "against": "the line of O in the perfect crystal", "shift_eV": {"r²SCAN": 3.15, "HSE06": 3.15, "PBEsol": 3.0}, "agreement_between_methods": "The three methods agree on the sign. They span 0.15 eV, or 5% of their mean size.", "parts_in_r²SCAN_eV": {"initial_state": 3.25, "screening": -0.1}, "alignment_and_images_included_in_r²SCAN_eV": 0.67, "reference_sites_in_r²SCAN": [{"neighbours": "4 Al at 1.86 to 1.97 Å", "Bader_charge_e": -1.67}]}], "structure_in_r²SCAN": {"shape": "One C lies 0.88 Å from a 6-fold site of Al, with 3 O at 1.30 Å. One Hf lies on a 6-fold site of Al, with 6 O at 2.02 to 2.06 Å. Those two atoms are 3.38 Å apart.", "largest_force_eV_per_Å": 0.01, "triplet_above_the_closed_shell_at_this_structure_and_k_point_eV": 5.02, "nearest_and_most_shifted_atoms": {"columns": "atom, x, y and z (Å from the defect's middle), Bader charge (e), and initial-state shift (eV; Al 2p, C 1s, Hf 4f and O 1s) from its own site in the perfect crystal, or for one of the defect's own atoms from its reference", "rows": ["C1 0.000 0.000 1.691 +2.30 +0.26", "Hf2 0.000 0.000 -1.691 +2.62 -0.48", "O3 -0.657 -1.122 1.707 -1.37 +3.25", "O4 1.301 -0.007 1.707 -1.37 +3.24", "O5 -0.644 1.131 1.708 -1.38 +3.25", "O6 0.806 -1.457 -0.554 -1.52 +0.16", "O7 -1.664 0.030 -0.554 -1.52 +0.16", "O8 0.859 1.427 -0.554 -1.52 +0.16", "O9 1.771 0.120 -2.732 -1.57 +0.59", "O10 -0.781 -1.594 -2.732 -1.57 +0.59", "O11 -0.989 1.473 -2.732 -1.57 +0.59", "O12 0.903 1.400 3.848 -1.67 +0.80", "O13 0.761 -1.481 3.848 -1.67 +0.80", "O14 -1.664 0.082 3.848 -1.67 +0.80", "Al15 0.014 -2.863 -1.371 +2.51 +0.38", "Al16 2.473 1.444 -1.371 +2.51 +0.38", "Al17 -2.457 1.334 2.556 +2.51 +0.98", "Al18 2.384 1.461 2.556 +2.51 +0.98", "Al19 0.073 -2.794 2.556 +2.51 +0.98", "O20 -3.027 -2.572 1.660 -1.67 +0.95", "O21 3.741 -1.335 1.660 -1.67 +0.95"]}, "references": {"C_Al(+1)": "One C lies 0.86 Å from a 6-fold site of Al, with 3 O at 1.30 Å.", "Hf_Al(+1)": "One Hf lies on a 6-fold site of Al, with 6 O at 1.97 to 2.12 Å."}, "primitive_cell_Å": ["-4.7596 0.0000 0.0000", "2.3798 -4.1219 0.0000", "-2.3798 1.3740 4.3321"], "supercell_matrix": [[-2, -3, -1], [0, 2, -1], [3, 0, -1]], "nearest_image_Å": 12.7}, "run_times": ["r²SCAN relaxation in VASP, with core levels and a triplet's single point, 3 runs (190 atoms): 558 to 812 s each on 16 vCPUs (AMD EPYC, Intel Xeon).", "r²SCAN relaxation of the perfect cell in VASP, with core levels and Bader charges (190 atoms): 284 s on 16 vCPUs (AMD EPYC).", "r²SCAN single point in VASP, and its Bader charges in critic2, 4 runs (190 atoms): 215 to 267 s each on 16 vCPUs (AMD EPYC).", "r²SCAN single points without a core hole and with each, in VASP, from a semilocal warm-up, 4 runs (190 atoms): 305 to 623 s each on 16 vCPUs (AMD EPYC, Intel Xeon).", "HSE06 single point without a core hole, in VASP, from a semilocal warm-up, 4 runs (190 atoms): 979 to 2,674 s each on 16 vCPUs (AMD EPYC).", "HSE06 single point with a core hole, in VASP, from a semilocal warm-up, 6 runs (190 atoms): 978 to 1,529 s each on 16 vCPUs (AMD EPYC).", "PBEsol single points without a core hole and with each, in VASP, from a semilocal warm-up, 4 runs (190 atoms): 150 to 1,185 s each on 16 vCPUs (AMD EPYC).", "PBEsol single point without a core hole, in VASP, from a semilocal warm-up (190 atoms): 63 s on 16 vCPUs (Intel Xeon)."]}